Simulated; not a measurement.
{"formula": "La2Pd4GeSi3", "space_group": "P-4m2", "property": "orbital make-up of the electronic states", "method": {"name": "r²SCAN, with Löwdin's projections of the states", "program": "our DFT code", "known_error": "In our tests on 61 crystals, our DFT code and VASP agreed within 0.05 eV on a centre and 1 point on a share nine times in ten, but another choice of orbitals often changes a share by 10 to 60% of itself, and typically moves a centre by 0.1 eV, or by 0.3 for an early metal's d and 0.7 for a metal's p."}, "notes": ["Our DFT code projects the states on free atoms' orbitals, made orthogonal by Löwdin's method, and our own script averages over energy, so counts and shares are approximate.", "A shell's centre is the mean energy of the middle 80% of its filled states, over all its element's atoms, and its marks are the means around their 10% and 90% points. Its count includes its share of the bonds, so a formally empty shell has one too.", "Energies are from the Fermi level, and states are counted down to −12 eV, or −17 for La 5d, Ge 4s, Ge 4p and Si 3p. A shell may have gaps between its marks, so its centre is a mean and needn't be a level. Weight in a distant band can pull a mark far out, and the centre too.", "Densities of states are of both spins, and are converged to about 5%, except beside narrow peaks and in dips. Those at the Fermi level are averaged over about 0.1 eV, so beside a steep edge they take in its tail.", "The rest of the states lies in shells that aren't named, such as most elements' outer s, or in no orbital, as between the atoms. Most metals' empty p shells aren't projected on, so their neighbours' counts and shares take in part of that weight.", "The d shell of La is wide enough to take in part of the neighbours' states, so its weight in the filled states and at the Fermi level can be too high.", "The f shell of La is empty in the free atom, so its count is mixed in from other states, and its weight in the filled states and at the Fermi level depends much on the projection."], "values": {"filled_shells": {"La 5d": {"electrons_per_atom": 2.2, "centre_eV": -2.62, "lower_mark_eV": -7.7, "upper_mark_eV": -0.3}, "La 4f": {"electrons_per_atom": 0.2, "centre_eV": -2.11, "lower_mark_eV": -5.6, "upper_mark_eV": -0.2}, "Pd 4d": {"electrons_per_atom": 9.2, "centre_eV": -3.87, "lower_mark_eV": -5.4, "upper_mark_eV": -2.1}, "Ge 4s": {"electrons_per_atom": 1.4, "centre_eV": -8.86, "lower_mark_eV": -10.6, "upper_mark_eV": -2.5}, "Ge 4p": {"electrons_per_atom": 2.7, "centre_eV": -3.36, "lower_mark_eV": -6.8, "upper_mark_eV": -0.7}, "Si 3p": {"electrons_per_atom": 2.8, "centre_eV": -3.16, "lower_mark_eV": -5.7, "upper_mark_eV": -0.5}}, "states_at_the_fermi_level_per_eV_per_atom": 0.51, "mean_states_per_eV_per_atom_in_ranges_from_the_fermi_level": {"−1.5 to 0 eV": 0.54, "−0.3 to 0 eV": 0.52, "0 to 0.3 eV": 0.47, "0 to 1.5 eV": 0.37}, "shares_at_the_fermi_level_percent": {"Si 3p": 29, "La 5d": 29, "Pd 4d": 22, "Ge 4p": 6, "La 4f": 3, "Ge 4s": 1, "the rest": 9}, "states_at_the_fermi_level_per_eV_per_atom_of_its_element": {"La 5d": 0.74, "La 4f": 0.085, "Pd 4d": 0.28, "Ge 4s": 0.073, "Ge 4p": 0.29, "Si 3p": 0.5}}, "structure": {"cell": {"a": 4.334, "c": 9.934}, "sites": [["La", "2g", 0, 0.5, 0.2543], ["Pd", "1a", 0, 0, 0], ["Pd", "1b", 0.5, 0.5, 0], ["Pd", "2g", 0, 0.5, 0.6273], ["Ge", "1c", 0.5, 0.5, 0.5], ["Si", "1d", 0, 0, 0.5], ["Si", "2g", 0, 0.5, 0.8754]], "relaxed_in": "r²SCAN", "starting_structure": "a calculated one from the Alexandria database"}, "ground_state": {"method": "r²SCAN", "program": "our DFT code", "energy_above_hull_meV_per_atom": 23, "magnetic_order": "none"}, "notes_on_the_results": {"notes": ["Within 1.5 eV of the Fermi level the density of states, per eV and atom and averaged over about 0.1 eV, is highest (0.76) at −0.75 eV. It stays above half of that from −2.23 to +0.68 eV, which reaches beyond those 1.5 eV. Within 1.5 eV of the Fermi level it is lowest (0.26) at +1.35 eV."]}, "run_times": {"this_property": ["Our DFT code, r²SCAN single point with density of states (10 atoms, 256 k-points, 1,575-point k-mesh for the density of states): 25 s on 16 vCPUs (AMD EPYC)."]}}